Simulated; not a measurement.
{"formula": "KF", "space_group": "Fm-3m", "property": "relaxed structure and ground state", "method": {"name": "PBEsol", "program": "dft", "in_general": "The crystal is relaxed with density functional theory in a plane-wave PAW code, using PBEsol, a GGA functional, with spin. DFT starts from a learned potential's guess (PET-MAD or PET-OMat) where that lies near the starting structure, and from the starting structure too where the guess goes far. A few collinear magnetic orders are tried wherever a moment survives, and the relaxation keeps the starting symmetry unless such an order lowers it. All this is at 0 K, for perfectly ordered crystals, without zero-point energy, spin–orbit coupling, a Hubbard U or long-range dispersion forces."}, "values": {"volume_Å3_per_atom": 18.69, "density_g_per_cm3": 2.58, "formation_energy_eV_per_atom": -2.716, "band_gap_eV": 6.15, "least_direct_gap_eV": 6.15, "magnetic_order": "none"}, "structure": {"cell": {"a": 5.307}, "sites": [["K", "4a", 0, 0, 0], ["F", "4b", 0.5, 0.5, 0.5]], "relaxed_in": "PBEsol", "starting_structure": "a measured one from the Crystallography Open Database", "before_relaxation": {"space_group": "Fm-3m", "cell": {"a": 5.347}, "sites": [["K", "4a", 0, 0, 0], ["F", "4b", 0.5, 0.5, 0.5]]}}, "measured": ["Measured at an unlisted temperature: a = 5.347 Å (Wyckoff, Crystal Structures, volume 1, 1963; COD 9008652). The relaxed volume is 2.2% smaller."], "notes_on_the_results": {"notes": ["Relaxed KF: space group Fm-3m, 2 atoms in the primitive cell, 18.69 Å³ per atom, 2.58 g/cm³", "Neighbours: K has 6 F at 2.65 Å [KF₆ octahedron]. F has 6 K at 2.65 Å. The shortest K–K distance is 3.75 Å.", "Formation energy: −2.716 eV per atom, from bcc K (space group Im-3m) and F₂ molecules.", "Magnetism: no moments survive from a start with parallel spins.", "Band gap (PBEsol): 6.15 eV, direct, at Γ."]}, "run_times": {"this_calculation": ["PBEsol single point, 2 runs (2 atoms): 1 s (6×6×6 k-mesh, spin-polarised) and 1 s (1,024 k-points) on 4 vCPUs (Intel Xeon).", "PBEsol relaxation (2 atoms, 6×6×6 k-mesh, 3 steps): 1 s on 4 vCPUs (Intel Xeon).", "PBEsol single point with band energies, 2 runs (2 atoms, 6×6×6 k-mesh): 1 s (bands at 68 k-points) and 1 s (bands at 2 k-points) on 4 vCPUs (Intel Xeon).", "Together these used 20 vCPU-seconds."]}}